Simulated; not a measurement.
{"formula": "BaSrBr2F2", "space_group": "P4mm", "property": "relaxed structure and formation energy", "method": {"name": "r²SCAN", "program": "dft", "known_error": "On oxides and halides in our tests, it missed measured formation enthalpies by 0.07 eV per atom and volumes by 1% on average. Its competing phases and elements may have used any of our builds. Put on one zero, their energies agreed within 0.13 meV per atom in nine of ten, but about one magnetic run in fifty ended in another state."}, "notes": ["A learned potential took the relaxation's first steps, and DFT finished it. No distortion of lower symmetry was looked for, except any that an order of spins or orbitals brings, so the crystal may be unstable against one.", "The hull is built from a list of measured and predicted phases of these elements, in the same method. Most of those were relaxed by a learned potential and then loosely by DFT, which in a few left the potential's cell as it was.", "A label such as Br1 counts that element's sites, in the structure's order.", "The formation energy is relative to bcc Ba, fcc Sr (ferromagnetic in r²SCAN, unlike the real metal; the moments lower that metal by about 8 meV per Sr atom), solid Br₂ and F₂ molecules.", "Our list of phases has no other structure of this formula, so none was compared.", "The gap of a halide in r²SCAN is typically 25 to 35% too narrow, by our tests."], "structure": {"cell": {"a": 4.376, "c": 7.432}, "sites": [["Ba", "1a", 0, 0, 0], ["Sr", "1b", 0.5, 0.5, 0.3752], ["Br", "1a", 0, 0, 0.5352], ["Br", "1b", 0.5, 0.5, 0.8321], ["F", "2c", 0.5, 0, 0.2012]], "relaxed_in": "r²SCAN", "before_relaxation": {"source": "a calculated one from the Open Quantum Materials Database", "space_group": "P4mm", "cell": {"a": 4.362, "c": 7.336}, "sites": [["Ba", "1a", 0, 0, 0], ["Sr", "1b", 0.5, 0.5, 0.3822], ["Br", "1a", 0, 0, 0.5425], ["Br", "1b", 0.5, 0.5, 0.8322], ["F", "2c", 0.5, 0, 0.2054]]}}, "values": {"formation_energy_eV_per_atom": -3.401, "energy_above_hull_meV_per_atom": 14, "cohesive_energy_eV_per_atom": 4.78, "band_gap_eV": 5.42, "gap_is_direct": true, "least_direct_gap_eV": 5.42, "density_g_per_cm3": 4.93, "volume_Å3_per_atom": 23.72, "magnetic_order": "none", "dimensions_of_bonding": 3, "is_polar": true, "nearest_neighbours_Å": {"Sr–F": 2.54, "Ba–F": 2.65, "Br–F": 3.31, "Ba–Br": 3.34}, "neighbours": {"Ba": "4 F at 2.65 Å and 5 Br (4 at 3.34 and 1 at 3.45 Å) [1 more Br at 3.98 Å]", "Sr": "4 F at 2.54 Å and 5 Br (4 at 3.32 and 1 at 3.40 Å) [1 more Br at 4.04 Å]", "Br1": "4 F at 3.31 Å, 4 Sr at 3.32 Å and 1 Ba at 3.45 Å", "Br2": "4 Ba at 3.34 Å and 1 Sr at 3.40 Å", "F": "2 Sr at 2.54 Å and 2 Ba at 2.65 Å"}, "lowest_mixture_of_other_formulas": [{"formula": "BaBrF", "space_group": "P4/nmm", "share_of_atoms": 0.5, "formation_energy_eV_per_atom": -3.441, "structure_is_from": "the Materials Project"}, {"formula": "SrBrF", "space_group": "P4/nmm", "share_of_atoms": 0.5, "formation_energy_eV_per_atom": -3.39, "structure_is_from": "the Materials Project"}], "energy_above_that_mixture_meV_per_atom": 14}, "notes_on_the_results": {"notes": ["Through its 5 Br and 4 F, Ba shares faces with 4 Ba, edges with 8 Sr, and corners with 4 Ba. Through its 5 Br and 4 F, Sr shares faces with 4 Sr, edges with 8 Ba, and corners with 4 Sr.", "No moments survive from a start with parallel spins.", "The band gap is direct, at Γ."]}, "run_times": {"relaxation_and_ground_state": ["The learned potential PET-MAD, first guess at the structure, which DFT may not use (6 atoms): 19 s on 4 vCPUs (Intel Xeon).", "r²SCAN single point, 2 runs (6 atoms): 8 s (64 k-points, spin-polarised) and 9 s (294 k-points) on 4 vCPUs (Intel Xeon).", "r²SCAN relaxation (6 atoms, 64 k-points, 5 steps): 11 s on 4 vCPUs (Intel Xeon).", "r²SCAN single point with band energies, 2 runs (6 atoms, 64 k-points): 8 s (bands at 7 k-points) and 15 s (bands at 63 k-points) on 4 vCPUs (Intel Xeon).", "Together these used 4.7 vCPU-minutes."]}}